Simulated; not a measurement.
{"formula": "MgMnNi4", "space_group": "F-43m", "property": "relaxed structure and formation energy", "method": {"name": "r²SCAN", "program": "dft", "known_error": "On magnetic metals in our tests, it missed measured formation enthalpies by 0.08 eV per atom and volumes by 2% on average. Its competing phases and elements may have used any of our builds. Put on one zero, their energies agreed within 0.13 meV per atom in nine of ten, but about one magnetic run in fifty ended in another state."}, "notes": ["A learned potential took the relaxation's first steps, and DFT finished it. No distortion of lower symmetry was looked for, except any that an order of spins or orbitals brings, so the crystal may be unstable against one.", "The hull is built from a list of measured and predicted phases of these elements, in the same method. Most of those were relaxed by a learned potential and then loosely by DFT, which in a few left the potential's cell as it was.", "In our tests the cohesive energies of 22 transition metals missed by 0.4 eV per atom on average, and a compound carries its elements' errors in proportion.", "The states at the Fermi level are averaged over about 0.1 eV.", "The formation energy is relative to hcp Mg, antiferromagnetic δ-Mn (lower in r²SCAN than its usual form) and ferromagnetic fcc Ni.", "Our list of phases has no other structure of this formula, so none was compared.", "r²SCAN can give a metal moments that are too large, or that the real one lacks, and can choose the wrong order."], "structure": {"cell": {"a": 6.675}, "sites": [["Mg", "4a", 0, 0, 0], ["Mn", "4c", 0.25, 0.25, 0.25], ["Ni", "16e", 0.625, 0.625, 0.625]], "relaxed_in": "r²SCAN", "before_relaxation": {"source": "a calculated one from the Alexandria database", "space_group": "F-43m", "cell": {"a": 6.73}, "sites": [["Mg", "4a", 0, 0, 0], ["Mn", "4c", 0.25, 0.25, 0.25], ["Ni", "16e", 0.6249, 0.6249, 0.6249]]}}, "values": {"formation_energy_eV_per_atom": -0.164, "energy_above_hull_meV_per_atom": 36, "cohesive_energy_eV_per_atom": 4.09, "band_gap_eV": 0.0, "states_at_fermi_level_per_eV_per_atom": 0.74, "unenhanced_sommerfeld_coefficient_mJ_per_K2_per_mol_of_atoms": 1.74, "density_g_per_cm3": 7.01, "volume_Å3_per_atom": 12.39, "magnetic_order": "ferromagnetic", "kind_of_order_is_decided_in_this_method": true, "net_moment_μB_per_formula_unit": 6.06, "dimensions_of_bonding": 3, "is_polar": false, "nearest_neighbours_Å": {"Ni–Ni": 2.36, "Mg–Ni": 2.77, "Mn–Ni": 2.77}, "neighbours": {"Mg": "12 Ni at 2.77 Å and 4 Mn at 2.89 Å", "Mn": "12 Ni at 2.77 Å and 4 Mg at 2.89 Å", "Ni": "6 Ni at 2.36 Å, 3 Mn at 2.77 Å and 3 Mg at 2.77 Å [icosahedron]"}, "lowest_mixture_of_other_formulas": [{"formula": "MgNi2", "space_group": "P6_3/mmc", "share_of_atoms": 0.5, "formation_energy_eV_per_atom": -0.167, "structure_is_from": "the Materials Project"}, {"formula": "MnNi3", "space_group": "Pm-3m", "share_of_atoms": 0.333, "formation_energy_eV_per_atom": -0.203, "structure_is_from": "the Materials Project"}, {"formula": "MnNi", "space_group": "Pm-3m", "share_of_atoms": 0.167, "formation_energy_eV_per_atom": -0.292, "structure_is_from": "the Materials Project"}], "energy_above_that_mixture_meV_per_atom": 36}, "run_times": {"relaxation_and_ground_state": ["The learned potential PET-OMat, first guess at the structure, which DFT may not use (6 atoms): 8 s on 4 vCPUs (AMD EPYC).", "r²SCAN single point, 6 runs (spin-polarised): from 8 s (6 atoms, 5×5×5 k-mesh) to 36 s (12 atoms, 432 k-points, light settings) on 4 vCPUs (AMD EPYC), summing to 97 s.", "r²SCAN single point, 5 runs (spin-polarised): from 10 s (12 atoms, 432 k-points, light settings) to 42 s (24 atoms, 392 k-points) on 16 vCPUs (AMD EPYC), summing to 1.9 min.", "r²SCAN relaxation (6 atoms, 8×8×8 k-mesh, spin-polarised, 4 steps): 15 s on 4 vCPUs (AMD EPYC).", "r²SCAN relaxation (24 atoms, 128 k-points, spin-polarised, 4 steps): 35 s on 16 vCPUs (AMD EPYC).", "r²SCAN single point (6 atoms, 9×9×9 k-mesh, spin-polarised, light settings): 49 s on 4 vCPUs (AMD EPYC).", "r²SCAN single point with band energies (6 atoms, 11×11×11 k-mesh, bands at 108 k-points, spin-polarised): 26 s on 4 vCPUs (AMD EPYC).", "Together these used 52 vCPU-minutes."]}}